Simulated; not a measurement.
{"formula": "Ba4Cr2WMoO12", "space_group": "R-3m", "property": "electric field gradients and quadrupole couplings", "method": {"name": "r²SCAN+U (U = 1 eV on Cr, 3 eV on W and 2.7 eV on Mo)", "program": "dft", "known_error": "In our tests on 74 crystals, none a known magnet or with a U, 83 quadrupole couplings lay typically 10% from the measured ones, but small ones can be far off, and in four salts with nearly degenerate d orbitals Fe's Mössbauer splittings were mostly 1.6 to 3 times too large."}, "notes": ["The gradients are for atoms at rest. Vzz is the tensor's principal value of largest size. A coupling is the size of eQVzz/h, for the isotope's tabulated quadrupole moment Q (Stone, IAEA, INDC(NDS)-0833, 2021). A site's number counts its element's sites in the structure's order.", "Spin–orbit coupling is left out, which can move the gradients at and beside W. In our tests it moved some heavy elements' by next to nothing, and Bi's in Bi₂Se₃ by over half.", "We haven't compared a gradient at W with measurement, so the known error doesn't cover it.", "The gradients are those of the magnetic state, whose order, uneven filling of the orbitals or slight distortion can give a site a gradient or an asymmetry that the structure's symmetry forbids. Where it makes a site's atoms differ, the largest is given. An NQR line leaves out the hyperfine field of that order, which would split it.", "The remaining notes are on the crystal's structure and ground state.", "The gap in r²SCAN+U may be too narrow, but a U on Mo or W can also open a gap in a crystal that is really a metal.", "r²SCAN+U can choose the wrong magnetic order, or give one to a crystal that really has none."], "caution": "The crystal's structure or ground state is in some doubt; see the notes after the results.", "values": {"sites": {"Ba1": {"Vzz_1e21_V_per_m2": 4.26, "asymmetry": 0.0, "isotope": "137Ba", "quadrupole_coupling_size_MHz": 24.3, "highest_NQR_line_MHz": 12.2}, "Ba2": {"Vzz_1e21_V_per_m2": -1.58, "asymmetry": 0.0, "isotope": "137Ba", "quadrupole_coupling_size_MHz": 9.04, "highest_NQR_line_MHz": 4.52}, "Cr": {"Vzz_1e21_V_per_m2": 0.101, "asymmetry": 0.0, "isotope": "53Cr", "quadrupole_coupling_size_MHz": 0.366, "highest_NQR_line_MHz": 0.183}, "W": {"Vzz_1e21_V_per_m2": 1.4, "asymmetry": 0.0}, "Mo": {"Vzz_1e21_V_per_m2": 14.4, "asymmetry": 0.0, "isotope": "95Mo", "quadrupole_coupling_size_MHz": 7.68, "highest_NQR_line_MHz": 2.3}, "O1": {"Vzz_1e21_V_per_m2": 4.23, "asymmetry": 0.0, "Vzz_axis": "along its bonds to Cr and W", "isotope": "17O", "quadrupole_coupling_size_MHz": 2.62, "highest_NQR_line_MHz": 0.785}, "O2": {"Vzz_1e21_V_per_m2": 6.78, "asymmetry": 0.37, "Vzz_axis": "along its bonds to Cr and Mo", "isotope": "17O", "quadrupole_coupling_size_MHz": 4.2, "highest_NQR_line_MHz": 1.23}}}, "structure": {"cell": {"a": 5.67, "c": 28.014}, "sites": [["Ba", "6c", 0, 0, 0.1271], ["Ba", "6c", 0, 0, 0.3769], ["Cr", "6c", 0, 0, 0.249], ["W", "3a", 0, 0, 0], ["Mo", "3b", 0, 0, 0.5], ["O", "18h", 0.1612, 0.8388, 0.9604], ["O", "18h", 0.1658, 0.8342, 0.2103]], "relaxed_in": "r²SCAN+U (U = 1 eV on Cr, 3 eV on W and 2.7 eV on Mo)", "starting_structure": "a calculated one from the Materials Project"}, "ground_state": {"method": "r²SCAN+U", "program": "dft", "energy_above_hull_meV_per_atom": 23, "magnetic_order": "antiferromagnetic"}, "notes_on_the_results": {"notes": ["By Löwdin's projections, O1's p orbital along the axis of Vzz holds 1.60 electrons, and the two across it 1.68 each on average; O2's p orbital along the axis of Vzz holds 1.56 electrons, and the two across it 1.71 each on average. These counts move charge from anions to cations, so they compare only between sites with like neighbours, and to about 0.03 electron. In our tests an imbalance of under 0.2 electron followed the gradient poorly.", "The remaining notes are on the crystal's structure and ground state.", "The electrons with a U may settle in several states, and this is the lowest that a search found in this cell."]}, "run_times": {"this_property": ["r²SCAN+U single point with electric field gradients (40 atoms, 98 k-points, spin-polarised): 57 s on 16 vCPUs (AMD EPYC).", "r²SCAN+U single point (40 atoms, 98 k-points, spin-polarised): 64 s on 16 vCPUs (AMD EPYC).", "Together these used 32 vCPU-minutes."]}}